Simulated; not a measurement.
{"formula": "La2MoO4(SeO3)2", "space_group": "P-1", "property": "electric field gradients and quadrupole couplings", "method": {"name": "r²SCAN", "program": "dft", "known_error": "In our tests on 74 crystals, 83 quadrupole couplings of various elements lay typically 10% from the measured ones, and within 25% four times in five, though small ones can be far off."}, "notes": ["The gradients are for atoms at rest. Vzz is the tensor's principal value of largest size. A coupling is the size of eQVzz/h, for the isotope's tabulated quadrupole moment Q (Stone, IAEA, INDC(NDS)-0833, 2021). A site's number counts its element's sites in the structure's order.", "The remaining notes are on the crystal's structure and ground state.", "In a wide-gap oxide of Ti, V, Nb, Ta, Mo or W, the gap in r²SCAN is typically 0 to 15% below the measured edge of absorption, by our tests."], "caution": "Some of these results are doubtful; see the notes after them.", "structure": {"cell": {"a": 5.432, "b": 7.011, "c": 12.896, "alpha": 85.46, "beta": 83.98, "gamma": 70.07}, "sites": [["La", "2i", 0.0827, 0.3857, 0.3525], ["La", "2i", 0.168, 0.1965, 0.0483], ["Mo", "2i", 0.3606, 0.7784, 0.4423], ["Se", "2i", 0.2631, 0.9273, 0.7774], ["Se", "2i", 0.3944, 0.6035, 0.1323], ["O", "2i", 0.1211, 0.7422, 0.7788], ["O", "2i", 0.147, 0.6283, 0.4681], ["O", "2i", 0.1528, 0.9917, 0.9032], ["O", "2i", 0.1757, 0.0214, 0.3953], ["O", "2i", 0.1818, 0.6636, 0.2387], ["O", "2i", 0.1892, 0.5585, 0.0472], ["O", "2i", 0.3646, 0.3397, 0.6436], ["O", "2i", 0.4167, 0.2141, 0.2043], ["O", "2i", 0.4319, 0.8291, 0.0825], ["O", "2i", 0.4728, 0.7869, 0.5646]], "relaxed_in": "r²SCAN", "starting_structure": "a guess, made by putting other elements into another crystal's structure, and relaxing or resizing it with learned potentials"}, "values": {"sites": {"La1": {"Vzz_1e21_V_per_m2": -11.2, "asymmetry": 0.58, "Vzz_axis": "at 35° to its shortest bond (to O)", "isotope": "139La", "quadrupole_coupling_size_MHz": 55.9, "highest_NQR_line_MHz": 11.6}, "La2": {"Vzz_1e21_V_per_m2": 4.37, "asymmetry": 0.87, "Vzz_axis": "at 40° to its shortest bond (to O)", "isotope": "139La", "quadrupole_coupling_size_MHz": 21.8, "highest_NQR_line_MHz": 4.28}, "Mo": {"Vzz_1e21_V_per_m2": 5.59, "asymmetry": 0.7, "isotope": "95Mo", "quadrupole_coupling_size_MHz": 2.97, "highest_NQR_line_MHz": 0.827}, "Se1": {"Vzz_1e21_V_per_m2": -36.5, "asymmetry": 0.06}, "Se2": {"Vzz_1e21_V_per_m2": -36.3, "asymmetry": 0.21}, "O1": {"Vzz_1e21_V_per_m2": 13.7, "asymmetry": 0.15, "isotope": "17O", "quadrupole_coupling_size_MHz": 8.46, "highest_NQR_line_MHz": 2.53}, "O2": {"Vzz_1e21_V_per_m2": 3.14, "asymmetry": 0.52, "isotope": "17O", "quadrupole_coupling_size_MHz": 1.94, "highest_NQR_line_MHz": 0.556}, "O3": {"Vzz_1e21_V_per_m2": 13.8, "asymmetry": 0.21, "isotope": "17O", "quadrupole_coupling_size_MHz": 8.54, "highest_NQR_line_MHz": 2.54}, "O4": {"Vzz_1e21_V_per_m2": 2.59, "asymmetry": 0.47, "isotope": "17O", "quadrupole_coupling_size_MHz": 1.6, "highest_NQR_line_MHz": 0.462}, "O5": {"Vzz_1e21_V_per_m2": 13.9, "asymmetry": 0.13, "isotope": "17O", "quadrupole_coupling_size_MHz": 8.61, "highest_NQR_line_MHz": 2.58}, "O6": {"Vzz_1e21_V_per_m2": 13.0, "asymmetry": 0.12, "isotope": "17O", "quadrupole_coupling_size_MHz": 8.04, "highest_NQR_line_MHz": 2.41}, "O7": {"Vzz_1e21_V_per_m2": 2.22, "asymmetry": 0.9, "isotope": "17O", "quadrupole_coupling_size_MHz": 1.37, "highest_NQR_line_MHz": 0.369}, "O8": {"Vzz_1e21_V_per_m2": 13.2, "asymmetry": 0.24, "isotope": "17O", "quadrupole_coupling_size_MHz": 8.14, "highest_NQR_line_MHz": 2.42}, "O9": {"Vzz_1e21_V_per_m2": 13.3, "asymmetry": 0.1, "isotope": "17O", "quadrupole_coupling_size_MHz": 8.21, "highest_NQR_line_MHz": 2.46}, "O10": {"Vzz_1e21_V_per_m2": 2.1, "asymmetry": 0.98, "isotope": "17O", "quadrupole_coupling_size_MHz": 1.3, "highest_NQR_line_MHz": 0.346}}}, "ground_state": {"method": "r²SCAN", "program": "dft", "energy_above_hull_meV_per_atom": 0, "magnetic_order": "none"}, "notes_on_the_results": {"notes": ["Where the asymmetry is near 1, Vzz's sign and axis say little."]}, "run_times": {"this_property": ["r²SCAN single point with electric field gradients (30 atoms, 105 k-points): 43 s on 16 vCPUs (Intel Xeon)."]}}